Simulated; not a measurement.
{"formula": "K4V2O3(SO4)4", "space_group": "P-1", "property": "spin–orbit splittings at the band edges", "method": {"name": "r²SCAN with spin–orbit coupling", "program": "dft", "known_error": "In our tests on 11 semiconductors with no atom heavier than tellurium, r²SCAN's split-off energies were typically 5% under the measured ones (in Carrier and Wei, arXiv:cond-mat/0403409), while its gaps are usually too narrow, and its spin splittings have had only one test against measurement (Sakano et al., arXiv:1205.3005)."}, "notes": ["The bands, and so the gap, were made self-consistent with spin–orbit coupling, with no atom moved.", "The crystal has an inversion, which with time reversal keeps every level twofold, so no band's spins are split.", "Coordinates of k are in the reciprocal axes of the conventional cell.", "The remaining notes are on the crystal's structure and ground state.", "In our tests on thirteen oxides of pentavalent V, the gap in r²SCAN was from 13% narrower than the measured one to 30% wider, and more often wider."], "values": {"r²SCAN_gap_without_the_coupling_eV": 2.18, "r²SCAN_gap_with_the_coupling_eV": 2.18, "valence_top_at": "zone-boundary point k = (0, 0.5, 0.5)", "conduction_bottom_at": "near k = (0.42, 0.58, −0.08)", "valence_spin_splitting_meV": 0, "valence_spin_splitting_coefficient_α_eV_Å": 0, "conduction_spin_splitting_meV": 0, "conduction_spin_splitting_coefficient_α_eV_Å": 0}, "structure": {"cell": {"a": 7.878, "b": 10.434, "c": 11.912, "alpha": 76.74, "beta": 74.94, "gamma": 71.21}, "sites": [["K", "2i", 0.0602, 0.1652, 0.0486], ["K", "2i", 0.2041, 0.6509, 0.5527], ["K", "2i", 0.2926, 0.4581, 0.1436], ["K", "2i", 0.401, 0.0308, 0.3417], ["V", "2i", 0.1184, 0.2232, 0.6941], ["V", "2i", 0.4573, 0.2831, 0.7969], ["S", "2i", 0.0764, 0.9984, 0.6501], ["S", "2i", 0.1949, 0.5239, 0.8622], ["S", "2i", 0.3003, 0.3168, 0.472], ["S", "2i", 0.4228, 0.8245, 0.0034], ["O", "2i", 0.0137, 0.1476, 0.5939], ["O", "2i", 0.0456, 0.5995, 0.8018], ["O", "2i", 0.0594, 0.7107, 0.2178], ["O", "2i", 0.0758, 0.0548, 0.2855], ["O", "2i", 0.1259, 0.3689, 0.5706], ["O", "2i", 0.1738, 0.022, 0.7374], ["O", "2i", 0.1726, 0.3947, 0.9371], ["O", "2i", 0.2052, 0.9157, 0.566], ["O", "2i", 0.2348, 0.9022, 0.0034], ["O", "2i", 0.233, 0.3233, 0.3678], ["O", "2i", 0.2493, 0.608, 0.9205], ["O", "2i", 0.2977, 0.2204, 0.7598], ["O", "2i", 0.3647, 0.472, 0.7615], ["O", "2i", 0.3772, 0.1744, 0.5259], ["O", "2i", 0.3717, 0.7462, 0.3069], ["O", "2i", 0.4137, 0.4064, 0.4584], ["O", "2i", 0.4382, 0.6824, 0.0782], ["O", "2i", 0.4601, 0.1857, 0.1117], ["O", "2i", 0.494, 0.1214, 0.9197]], "relaxed_in": "r²SCAN", "starting_structure": "a calculated one from the Materials Project"}, "ground_state": {"method": "r²SCAN", "program": "dft", "energy_above_hull_meV_per_atom": 0, "magnetic_order": "none"}, "notes_on_the_results": {"notes": ["Without the coupling, neither edge is a threefold level that lies clear of the other bands, so no split-off energy is given."]}, "run_times": {"this_property": ["r²SCAN+SOC single point with band energies (58 atoms, 12 k-points, with a search for the band edges over many further k-points): 2.4 min on 16 vCPUs (Intel Xeon)."]}}